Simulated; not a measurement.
{"formula": "Ba5SiO4Br6", "space_group": "C2/c", "property": "surface energy and band edges", "of": {"face": "(0 0 1)", "termination": "half a plane of Br, with Ba at 0.19 Å beneath it as cut"}, "method": {"name": "r²SCAN+rVV10 on a slab, with HSE06 for the band edges that are marked so", "program": "dft", "known_error": "In our tests on ten faces, ionisation energies were on average 0.4 eV off in HSE06 and 0.8 in r²SCAN, and up to 1.1 and 1.7 too low (MgO), and seven faces' affinities 0.3 and 0.4 eV off on average, and up to 0.9 and 1.2; the surface energy is untested."}, "notes": ["The band edges are the crystal's own, and leave out the face's states in the gap.", "The cut leaves half of one plane on each side, and a face that ends in a whole plane can have very different values.", "The cut breaks 15.0 Ba–Br (3.33 to 3.59 Å) and 5.4 Ba–O (2.72 to 2.90 Å) bonds per nm², for the two new faces together.", "The slab is bare and stoichiometric. A learned potential (PET-OMat) chose its cut and starting positions, from which r²SCAN+rVV10 relaxed it, with its middle held. A reconstruction may have been missed.", "The remaining notes are on the crystal's structure and ground state.", "The gap in r²SCAN+rVV10 is typically 20 to 30% too narrow, by our tests."], "structure": {"cell": {"a": 9.69, "b": 15.154, "c": 12.073, "beta": 105.18}, "sites": [["Ba", "4e", 0, 0.7095, 0.25], ["Ba", "8f", 0.0501, 0.122, 0.4839], ["Ba", "8f", 0.1598, 0.4242, 0.1349], ["Si", "4e", 0, 0.9251, 0.25], ["O", "8f", 0.0773, 0.0195, 0.8658], ["O", "8f", 0.1185, 0.1402, 0.7158], ["Br", "4c", 0.25, 0.25, 0], ["Br", "4e", 0, 0.2564, 0.25], ["Br", "8f", 0.134, 0.3496, 0.5507], ["Br", "8f", 0.1879, 0.4678, 0.8675]], "relaxed_in": "r²SCAN+rVV10", "starting_structure": "a calculated one from the Materials Project", "slab": {"atoms": 128, "thickness_A": 23.3, "surface_cell": {"a": 8.99, "b": 16.39, "gamma": 95.1}}}, "values": {"surface_energy_J_per_m2": 0.52, "ionisation_energy_eV": 5.75, "electron_affinity_eV": 0.67, "ionisation_energy_hse06_eV": 6.25, "electron_affinity_hse06_eV": 0.46, "gap_at_face_eV": 4.02, "filled_surface_states_above_valence_top_eV": 0.1, "empty_surface_states_below_conduction_bottom_eV": 0.96, "tensile_surface_stress_averaged_over_directions_N_per_m": 0.1, "outer_atoms_move_out_from_slab_middle_A": {"Br": 0.04}}, "ground_state": {"method": "r²SCAN+rVV10", "program": "dft", "energy_above_hull_meV_per_atom": 0, "magnetic_order": "none"}, "run_times": {"this_property": ["The learned potential PET-OMat, first guess at the structure, which DFT may not use (32 atoms): 13 s on 4 vCPUs (AMD EPYC).", "The learned potential PET-OMat, screening and relaxations of candidate slabs, 3 runs (at most 128 atoms): from 2.5 min (1 face) to 16 min (15 faces) on 16 vCPUs (Intel Xeon), summing to 22 min.", "r²SCAN+rVV10 single point, 18 runs: from 16 s (32 atoms, 24 k-points) to 12 min (32 atoms, 345 k-points) on 16 vCPUs, summing to 44 min.", "r²SCAN+rVV10 single point (192 atoms, 15 k-points, cell with vacuum): 8.2 min on 32 vCPUs (AMD EPYC).", "r²SCAN+rVV10 relaxation in a fixed cell, 6 runs (2 k-points, cell with vacuum): from 48 s (64 atoms, 8 steps) to 4.8 min (192 atoms, 7 steps) on 16 vCPUs, summing to 13 min.", "r²SCAN+rVV10 single point with band energies, 4 runs: from 11 s (32 atoms, 12 k-points, bands at 1 k-point) to 17 min (192 atoms, 4 k-points, bands at 14 k-points, cell with vacuum) on 16 vCPUs, summing to 29 min.", "r²SCAN+rVV10 single point with band energies (32 atoms, 8 k-points, bands at 1 k-point): 33 s on 4 vCPUs (Intel Xeon).", "HSE06 single point with band energies (32 atoms, 8 k-points, bands at 1 k-point): 25 s on 32 vCPUs (AMD EPYC).", "HSE06 single point, 3 runs (cell with vacuum): from 85 s (64 atoms, 2 k-points) to 2.8 min (128 atoms, 1 k-point) on 16 vCPUs (AMD EPYC), summing to 6.8 min.", "Together these used 36 vCPU-hours.", "These runs were for 5 cuts of its faces together."]}}